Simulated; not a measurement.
{"formula": "Cs4InSbCl12", "space_group": "P4/mmm", "property": "effective masses", "method": {"name": "r²SCAN+rVV10 without spin–orbit coupling or phonons, as the bare bands' conductivity masses, averaged over each edge's carriers at 300 K", "program": "The DFT code and BoltzTraP2 26.3.1", "known_error": "In our tests against HSE06 with spin–orbit coupling, r²SCAN's mean masses were 8% off for the electrons of 12 semiconductors and 13% off for the holes of nine, which were mostly too light."}, "notes": ["A carrier's mass is the harmonic mean over directions.", "The distance to the next band is the least at one k-point, among the states within 0.1 eV of the edge.", "A density-of-states mass gives the effective density of states at 300 K, and can lie under the conductivity mass where a band isn't parabolic.", "Values are capped at 50 mₑ. A heavier mass is only rough, and the interpolation's noise can make it far too light.", "The calculated cell is nearly 4 copies of a smaller one. That folds the bands, so the next band can be the same one, brought from another wavevector.", "The remaining notes are on the crystal's structure and ground state.", "The gap of a halide in r²SCAN+rVV10 is typically 25 to 35% too narrow, by our tests."], "values": {"electron_mass_mₑ": 1.4, "electron_masses_by_direction_mₑ": {"in the ab plane": 1.2, "along c": 2.0}, "electron_density_of_states_mass_mₑ": 1.2, "effective_density_of_conduction_states_at_300_K_per_cm3": 3.2e+19, "distance_to_the_next_conduction_band_eV": 3.16, "hole_mass_mₑ": 2.5, "hole_masses_by_direction_mₑ": {"in the ab plane": 1.7, "along c": "over 50"}, "hole_density_of_states_mass_mₑ": 3.8, "effective_density_of_valence_states_at_300_K_per_cm3": 1.8e+20, "distance_to_the_next_valence_band_eV": 0.1}, "structure": {"cell": {"a": 7.31, "c": 10.177}, "sites": [["Cs", "4i", 0, 0.5, 0.2302], ["In", "1a", 0, 0, 0], ["Sb", "1d", 0.5, 0.5, 0.5], ["Cl", "2g", 0, 0, 0.2505], ["Cl", "2h", 0.5, 0.5, 0.2651], ["Cl", "4j", 0.2445, 0.2445, 0], ["Cl", "4k", 0.268, 0.268, 0.5]], "relaxed_in": "r²SCAN+rVV10", "starting_structure": "a calculated one from the Materials Project"}, "ground_state": {"method": "r²SCAN+rVV10", "program": "dft", "energy_above_hull_meV_per_atom": 0, "magnetic_order": "none"}, "notes_on_the_results": {"notes": ["Holes: 1.70 mₑ in the ab plane and over 1100 along c, with a harmonic mean of 2.55. Their density-of-states mass, with all bands and valleys, is 3.76 mₑ. At the edge's own wavevector, the next band lies 0.13 eV lower. Among the states within 0.1 eV of the edge, that vertical distance falls to about 0.10 eV."]}, "run_times": {"this_property": ["r²SCAN+rVV10 single point with band energies, 5 runs (18 atoms, 36 k-points): from 7 s (bands at 18 k-points) to 20 s (bands at 320 k-points) on 16 vCPUs (AMD EPYC), summing to 71 s.", "r²SCAN+rVV10 single point with band energies (18 atoms, 36 k-points, bands at 1 k-point): 15 s on 4 vCPUs (Intel Xeon).", "BoltzTraP2, band interpolation and Boltzmann transport (18 atoms, 8 bands, 280 irreducible k-points): 4 s on 4 vCPUs (AMD EPYC).", "Together these used 20 vCPU-minutes."]}}